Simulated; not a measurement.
{"formula": "C18H15NO6", "space_group": "P-1", "property": "relaxed structure and formation energy", "method": {"name": "r²SCAN+rVV10", "program": "dft", "known_error": "On molecular and organic crystals with hydrogen in our tests, none with a Hubbard U, it put 14 formation energies 0.1 eV per atom below their measured enthalpies, and made volumes 5% too small, on average. Its competing phases and elements may have used any of our builds. Put on one zero, their energies agreed within 0.13 meV per atom in nine of ten, but about one magnetic run in fifty ended in another state."}, "notes": ["The hull is built from a list of measured and predicted phases of these elements, in the same method. Most of those were relaxed by a learned potential and then loosely by DFT, which in a few left the potential's cell as it was.", "The formation energy leaves out zero-point energy, which matters with so much hydrogen.", "The cohesive energy is relative to free atoms, and not to free molecules.", "An organic compound can lie far above the hull and still keep, since its bonds change only over high barriers.", "The groups are judged by their atoms' distances, and leave out bonds to metals.", "A label such as C1 counts that element's sites, in the structure's order.", "The formation energy is relative to graphite, H₂ molecules, O₂ molecules and N₂ molecules.", "Our list of phases has no other structure of this formula, so none was compared.", "In a crystal of molecules, the gap in r²SCAN+rVV10 was typically 35 to 45% narrower than by G₀W₀ in our tests."], "values": {"formation_energy_eV_per_atom": -0.087, "energy_above_hull_meV_per_atom": 431, "cohesive_energy_eV_per_atom": 4.98, "band_gap_eV": 2.48, "gap_is_direct": false, "least_direct_gap_eV": 2.52, "density_g_per_cm3": 1.56, "volume_Å3_per_atom": 9.09, "magnetic_order": "none", "covalent_groups_of_non_metals_per_formula_unit": {"C18H15NO6": 1}, "dimensions_of_bonding": 0, "is_polar": false, "nearest_neighbours_Å": {"C–H": 1.08, "C–O": 1.21, "O–N": 1.22, "C–C": 1.38}, "neighbours": {"C1, C2, C8 and C10": "1 H at 1.08 Å and 2 C at 1.38 to 1.40 Å (C–C–C 118 to 120°)", "C3": "2 H at 1.09 Å (108° apart), 1 O at 1.46 Å and 1 C at 1.48 Å (O–C–C 107°)", "C4 and C5": "2 O at 1.21 to 1.35 Å and 1 C at 1.47 to 1.48 Å", "C6": "3 H at 1.09 Å and 1 O at 1.44 Å", "C7": "3 C (1 at 1.39, 1 at 1.40 and 1 at 1.48 Å)", "C9 and C11": "4 C at 1.47 to 1.59 Å", "C12": "2 C at 1.38 and 1.39 Å and 1 N at 1.46 Å", "C13, C14, C15, C16, C17 and C18": "1 H at 1.09 Å and 3 C at 1.56 to 1.59 Å", "H1, H2, H3, H4, H5, H6, H7, H8, H9, H10, H11, H12, H13, H14 and H15": "1 C at 1.08 to 1.09 Å", "O1 and O4": "1 C at 1.21 to 1.22 Å", "O2 and O3": "2 C at 1.33 to 1.46 Å (115 to 117° apart)", "O5 and O6": "1 N at 1.22 to 1.23 Å", "N": "2 O at 1.22 and 1.23 Å (124° apart) and 1 C at 1.46 Å"}, "lowest_mixture_of_other_formulas": [{"formula": "C", "share_of_atoms": 0.45}, {"formula": "H2O", "space_group": "R-3", "share_of_atoms": 0.375, "formation_energy_eV_per_atom": -1.067, "structure_is_from": "the Materials Project"}, {"formula": "NH3·H2O", "space_group": "Pbca", "share_of_atoms": 0.175, "formation_energy_eV_per_atom": -0.675}], "energy_above_that_mixture_meV_per_atom": 431}, "structure": {"cell": {"a": 8.084, "b": 8.419, "c": 12.417, "alpha": 90.38, "beta": 77, "gamma": 62.9}, "sites": [["C", "2i", 0.022, 0.2775, 0.4601], ["C", "2i", 0.0655, 0.3427, 0.3607], ["C", "2i", 0.0914, 0.9287, 0.2377], ["C", "2i", 0.1065, 0.3112, 0.9056], ["C", "2i", 0.1161, 0.1459, 0.633], ["C", "2i", 0.1342, 0.7303, 0.9673], ["C", "2i", 0.1494, 0.2227, 0.528], ["C", "2i", 0.2364, 0.3521, 0.3278], ["C", "2i", 0.3009, 0.8654, 0.2003], ["C", "2i", 0.3196, 0.2342, 0.497], ["C", "2i", 0.3158, 0.2453, 0.8679], ["C", "2i", 0.3601, 0.2976, 0.3974], ["C", "2i", 0.3995, 0.9293, 0.0989], ["C", "2i", 0.416, 0.3085, 0.7684], ["C", "2i", 0.4261, 0.8908, 0.2715], ["C", "2i", 0.4419, 0.2692, 0.9417], ["C", "2i", 0.4602, 0.666, 0.1592], ["C", "2i", 0.4761, 0.0452, 0.8296], ["H", "2i", 0.0093, 0.0749, 0.2593], ["H", "2i", 0.0332, 0.6134, 0.6922], ["H", "2i", 0.0358, 0.8899, 0.1756], ["H", "2i", 0.1099, 0.7322, 0.5159], ["H", "2i", 0.1458, 0.8465, 0.9367], ["H", "2i", 0.1735, 0.6299, 0.8975], ["H", "2i", 0.2259, 0.6717, 0.0236], ["H", "2i", 0.2717, 0.4017, 0.2504], ["H", "2i", 0.322, 0.0243, 0.047], ["H", "2i", 0.3417, 0.4043, 0.7156], ["H", "2i", 0.3717, 0.9553, 0.357], ["H", "2i", 0.3824, 0.3339, 0.0275], ["H", "2i", 0.419, 0.1917, 0.5491], ["H", "2i", 0.4351, 0.55, 0.1544], ["H", "2i", 0.4453, 0.9325, 0.8264], ["O", "2i", 0.0152, 0.5561, 0.1212], ["O", "2i", 0.0564, 0.8474, 0.338], ["O", "2i", 0.0647, 0.2057, 0.976], ["O", "2i", 0.2354, 0.0825, 0.6862], ["O", "2i", 0.3713, 0.708, 0.5643], ["O", "2i", 0.3973, 0.6882, 0.734], ["N", "2i", 0.4569, 0.6986, 0.636]], "relaxed_in": "r²SCAN+rVV10", "before_relaxation": {"source": "a measured one from the Crystallography Open Database", "space_group": "P-1", "cell": {"a": 8.126, "b": 8.745, "c": 12.571, "alpha": 89.87, "beta": 76.8, "gamma": 62.72}, "sites": [["C", "2i", 0.0155, 0.2786, 0.461], ["C", "2i", 0.0551, 0.3436, 0.3629], ["C", "2i", 0.0889, 0.9276, 0.2409], ["C", "2i", 0.1089, 0.3093, 0.9047], ["C", "2i", 0.117, 0.1445, 0.6297], ["C", "2i", 0.129, 0.7303, 0.9667], ["C", "2i", 0.1462, 0.2224, 0.5252], ["C", "2i", 0.2255, 0.3523, 0.3278], ["C", "2i", 0.2992, 0.8647, 0.2034], ["C", "2i", 0.3163, 0.2325, 0.4924], ["C", "2i", 0.3189, 0.2445, 0.8656], ["C", "2i", 0.3516, 0.297, 0.3943], ["C", "2i", 0.3979, 0.926, 0.1022], ["C", "2i", 0.4188, 0.3048, 0.7659], ["C", "2i", 0.4252, 0.8876, 0.2729], ["C", "2i", 0.4455, 0.266, 0.9375], ["C", "2i", 0.456, 0.6724, 0.1631], ["C", "2i", 0.4764, 0.0514, 0.8278], ["H", "2i", 0.02, 0.0553, 0.2579], ["H", "2i", 0.0349, 0.6176, 0.6806], ["H", "2i", 0.0427, 0.8946, 0.1829], ["H", "2i", 0.1009, 0.7275, 0.5158], ["H", "2i", 0.14, 0.8144, 0.9177], ["H", "2i", 0.1771, 0.6186, 0.9231], ["H", "2i", 0.2045, 0.7159, 0.0201], ["H", "2i", 0.2544, 0.395, 0.2603], ["H", "2i", 0.3296, 0.0111, 0.0541], ["H", "2i", 0.352, 0.3895, 0.7172], ["H", "2i", 0.3771, 0.9446, 0.3504], ["H", "2i", 0.3968, 0.3226, 0.0152], ["H", "2i", 0.4055, 0.196, 0.5363], ["H", "2i", 0.431, 0.5709, 0.1595], ["H", "2i", 0.4514, 0.9498, 0.8245], ["O", "2i", 0.0124, 0.5639, 0.1215], ["O", "2i", 0.0562, 0.8462, 0.3395], ["O", "2i", 0.0698, 0.2078, 0.9757], ["O", "2i", 0.238, 0.0801, 0.6793], ["O", "2i", 0.3804, 0.7039, 0.5716], ["O", "2i", 0.409, 0.6872, 0.7385], ["N", "2i", 0.4658, 0.6971, 0.6408]]}}, "measured": ["Measured at 130 K: a = 8.126 Å, b = 8.745 Å, c = 12.571 Å, α = 89.87°, β = 76.80° and γ = 62.72° (Harris et al., Organic & biomolecular chemistry, 2013; COD 7152911). The relaxed volume is 5.3% smaller. In the measured cell, the relaxed fractional coordinates put every atom but H within 0.13 Å of its measured place, and every H within 0.40 Å. A measured place of H is often rough, above all where it was found with X-rays, which hardly see H and put it too near the atom that it is bonded to."], "notes_on_the_results": {"notes": ["DFT reaches this structure both by itself and after a learned potential has taken the relaxation's first steps. No distortion of lower symmetry was looked for, except any that an order of spins or orbitals brings, so the crystal may be unstable against one.", "Its volume ends 5% smaller than in the measured structure from which it began. The calculation leaves out thermal and zero-point expansion.", "The strongest bonds, judged by their lengths, form separate C₁₈H₁₅O₆N groups, and the shortest contact between those is H–H at 2.18 Å. Between atoms other than H it is C–O at 2.84 Å.", "No moments survive from a start with parallel spins.", "The band gap is indirect, from the zone-boundary point k = (0, 0, 0.5) to the zone-boundary point k = (0.5, 0, 0). The least direct gap lies at a point near k = (0.46, 0.08, 0.6). Here k is in the reciprocal axes of the conventional cell."]}, "run_times": {"relaxation_and_ground_state": ["The learned potential PET-MAD, first guess at the structure, which DFT may not use (80 atoms): 79 s on 4 vCPUs (AMD EPYC).", "r²SCAN+rVV10 single point, 2 runs (80 atoms, 18 k-points, spin-polarised): 19 to 38 s each on 16 vCPUs.", "r²SCAN+rVV10 relaxation, 5 runs (80 atoms): from 10 s (18 k-points, 2 steps) to 3.1 min (18 k-points, 16 steps) on 16 vCPUs, summing to 7.7 min.", "r²SCAN+rVV10 single point with band energies, 3 runs (80 atoms, 18 k-points): from 15 s (bands at 30 k-points) to 80 s (bands at 96 k-points) on 16 vCPUs, summing to 2.2 min.", "Together these used 3.0 vCPU-hours."]}}